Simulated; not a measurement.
{"formula": "YScP", "space_group": "I4/mmm", "property": "electric field gradients and quadrupole couplings", "method": {"name": "r²SCAN", "program": "dft", "known_error": "In our tests on 74 crystals, none a known magnet or with a U, 83 quadrupole couplings lay typically 10% from the measured ones, but small ones can be far off, and in four salts with nearly degenerate d orbitals Fe's Mössbauer splittings were mostly 1.6 to 3 times too large."}, "notes": ["The gradients are for atoms at rest. Vzz is the tensor's principal value of largest size. A coupling is the size of eQVzz/h, for the isotope's tabulated quadrupole moment Q (Stone, IAEA, INDC(NDS)-0833, 2021).", "The gradients are those of the magnetic state, whose order, uneven filling of the orbitals or slight distortion can give a site a gradient or an asymmetry that the structure's symmetry forbids. Where it makes a site's atoms differ, the largest is given. An NQR line leaves out the hyperfine field of that order, which would split it.", "The remaining notes are on the crystal's structure and ground state.", "r²SCAN can give a metal moments that are too large, or that the real one lacks, and can choose the wrong order."], "caution": "Some of these results are doubtful; see the notes after them.", "structure": {"cell": {"a": 4.052, "c": 15.362}, "sites": [["Y", "4e", 0, 0, 0.1789], ["Sc", "4c", 0, 0.5, 0], ["P", "4e", 0, 0, 0.3725]], "relaxed_in": "r²SCAN", "starting_structure": "a calculated one from the Alexandria database"}, "values": {"sites": {"Y": {"Vzz_1e21_V_per_m2": -3.73, "asymmetry": 0.0}, "Sc": {"Vzz_1e21_V_per_m2": 1.88, "asymmetry": 0.77, "Vzz_axis": "at right angles to c", "isotope": "45Sc", "quadrupole_coupling_size_MHz": 10.0, "highest_NQR_line_MHz": 2.01}, "P": {"Vzz_1e21_V_per_m2": 0.57, "asymmetry": 0.0}}}, "ground_state": {"method": "r²SCAN", "program": "dft", "energy_above_hull_meV_per_atom": 59, "magnetic_order": "ferromagnetic"}, "notes_on_the_results": {"notes": ["At Y and P, a coarser mesh of k-points may change the gradient by up to a quarter, or by 0.04 × 10²¹ V/m² where it is small."]}, "run_times": {"this_property": ["r²SCAN single point with electric field gradients, 2 runs (6 atoms, spin-polarised): 3.7 min (3,087 k-points) and 4.0 min (1,728 k-points) on 16 vCPUs (AMD EPYC)."]}}